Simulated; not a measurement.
{"material": "amorphous As₂₇Se₄₃S₃₀", "nominal_atomic_percent": {"As": 27.0, "S": 30.0, "Se": 43.0}, "how_its_cells_were_made": "A learned potential (a NEP) cooled 6 melts of about 100 atoms (starting temperature 1200 K) at 0.7 K/ps, under 0.3 GPa, and another, PET-MAD, annealed them. VASP, in r²SCAN+rVV10 without spin, then relaxed each glass's atoms and volume at 0 K. The melts were cooled under a load, which was chosen to bring six trial glasses near their measured densities. So fast a quench leaves more disorder than a real glass has, and the composition may really crystallise or unmix.", "cell": "Number 6 of 6. One cell's values scatter about the glass's.", "atoms_in_the_cell": {"As": 28, "S": 31, "Se": 44}, "structure": {"method": "A learned potential's quench, last relaxed in r²SCAN+rVV10 by our DFT code.", "cubic_cell_side_angstrom": 14.311, "positions_angstrom": {"As": [[6.2, 10.72, 11.6], [0.69, 2.85, 12.17], [12.47, 10.78, 11.22], [10.76, 9.43, 1.77], [9.11, 3.39, 2.61], [0.63, 5.29, 0.43], [11.3, 1.26, 4.73], [4.98, 11.03, 7.83], [2.85, 13.49, 7.17], [2.4, 9.94, 13.16], [0.4, 1.57, 5.51], [2.04, 3.47, 3.15], [5.48, 10.16, 0.64], [6.83, 0.46, 1.52], [1.42, 9.15, 10.4], [5.12, 1.45, 9.52], [7.56, 13.93, 12.41], [0.27, 8.96, 2.44], [11.25, 3.82, 9.2], [10.77, 6.92, 7.76], [14.24, 7.77, 7.12], [3.11, 8.25, 5.84], [13.2, 11.51, 0.37], [0.82, 13.64, 2.62], [4.86, 10.83, 4.17], [2.63, 3.54, 8.79], [8.34, 7.67, 11.74], [8.65, 7.12, 2.73]], "S": [[1.99, 11.18, 11.28], [9.72, 13.38, 12.71], [10.99, 2.14, 2.63], [13.99, 13.55, 7.84], [1.43, 3.22, 14.26], [13.14, 13.42, 1.53], [3.46, 9.04, 3.74], [4.05, 13.87, 10.37], [0.82, 8.45, 12.52], [3.68, 8.69, 10.41], [9.15, 3.48, 0.27], [9.4, 7.96, 0.73], [1.12, 7.27, 5.27], [4.22, 12.84, 13.54], [5.89, 9.97, 6.0], [2.77, 11.15, 7.4], [10.54, 1.67, 9.37], [11.55, 12.03, 9.53], [13.31, 11.75, 8.43], [8.98, 12.43, 5.18], [3.87, 2.0, 7.69], [14.16, 1.27, 3.34], [7.7, 1.73, 11.58], [6.49, 0.13, 3.75], [8.54, 13.27, 1.6], [10.71, 10.07, 12.42], [7.29, 10.25, 13.56], [9.95, 8.72, 3.74], [1.81, 3.38, 5.4], [5.92, 4.78, 13.75], [6.08, 3.54, 4.7]], "Se": [[0.67, 12.03, 4.45], [4.39, 6.21, 6.01], [9.59, 10.03, 7.7], [12.64, 2.93, 5.81], [13.24, 10.46, 3.66], [3.9, 3.12, 10.8], [5.01, 1.58, 4.51], [1.4, 5.11, 11.45], [12.67, 3.12, 12.66], [8.89, 14.01, 6.76], [10.81, 7.95, 11.67], [5.3, 13.37, 7.29], [13.98, 5.56, 8.14], [5.53, 6.93, 7.94], [8.12, 5.35, 14.2], [3.47, 5.43, 3.05], [8.81, 7.96, 6.85], [10.63, 11.22, 5.96], [12.7, 5.21, 13.71], [3.12, 0.05, 12.29], [8.18, 5.83, 10.2], [2.76, 13.82, 4.82], [13.12, 12.66, 12.61], [12.75, 7.98, 1.32], [13.82, 6.05, 10.44], [4.66, 7.83, 0.77], [0.44, 0.27, 9.75], [9.98, 0.07, 0.36], [6.74, 10.21, 2.7], [5.14, 6.67, 13.04], [10.03, 4.72, 11.14], [0.37, 2.46, 8.95], [4.7, 13.54, 1.26], [7.54, 12.45, 10.54], [4.12, 6.59, 9.79], [10.28, 5.41, 3.2], [9.98, 4.65, 7.34], [8.34, 1.67, 9.45], [9.12, 1.75, 5.65], [1.3, 10.93, 0.86], [7.28, 9.1, 10.13], [12.2, 7.55, 5.88], [0.1, 4.84, 2.75], [5.62, 4.48, 2.76]]}}, "density": {"method": "The volume that VASP's r²SCAN+rVV10 gave after the learned potential's quench.", "known_error": "It was about 4% under the measured density in 32 chalcogenide glasses and films.", "g_per_cm3": 3.72}, "thermal_conductivity": {"method": "Calculated by the harmonic theory of Allen and Feldman, in r²SCAN+rVV10 without spin, by our plane-wave PAW DFT code. That relaxed the cell's atoms again at its volume, to 0.003 eV/Å, and found its force constants by perturbation theory, at 300 eV and Γ. They were interpolated to 4×4×4 wavevectors, with the long-ranged forces of the Born charges. A mode's diffusivity sums its couplings to the others by the heat flux, and we gave that sum's delta function a Gaussian's standard deviation of 0.43 meV, which is four spacings of the lower half of the modes. The modes have Bose–Einstein statistics, and the structure is frozen at every temperature. Anharmonicity, the long free paths of sound waves, any electrons' heat and a film's interfaces are left out.", "known_error": "It usually reads low, and it failed its check on changes. For about 35 chalcogenide glasses and films at room temperature, it gave a median of about 0.75 of the measured value, and 0.6 to 1.15 for eight in ten. Most bulk selenides read about 0.7, as did Ge₂Sb₂Te₅, the best-measured film, while one laboratory's films and two Te-rich glasses mostly read high. It followed the changes among bulk Ge–Ga–Se glasses, but among like tellurides it did worse than assuming none. Other temperatures are unchecked, and many such glasses soften or crystallise below 600 K.", "at_300_k_w_per_m_k": 0.141, "along_x_y_and_z_at_300_k_w_per_m_k": [0.128, 0.141, 0.153], "by_temperature_w_per_m_k": {"100 K": 0.127, "150 K": 0.135, "200 K": 0.138, "250 K": 0.14, "300 K": 0.141, "400 K": 0.142, "500 K": 0.142, "600 K": 0.142}}, "dielectric_response": {"method": "Perturbation theory in r²SCAN+rVV10 by our DFT code, on one shifted k-point, with the ions' part from the harmonic modes at Γ. One soft mode can dominate that part in a cell.", "known_error": "These weren't checked against measurements, and defect levels in a quenched cell's gap can inflate them. In 99 chalcogenide cells the electronic constant was a median 6% above that of a method in VASP, and the static one 9%.", "electronic_dielectric_constant": 7.02, "static_dielectric_constant": 10.1, "mean_born_charges_e": {"As": 1.87, "S": -0.97, "Se": -0.51}}, "run_times": ["r²SCAN+rVV10 relaxation, perturbation theory with a field and Allen–Feldman sums in our DFT code (103 atoms): 1,006 s on 16 vCPUs (AMD EPYC)."]}